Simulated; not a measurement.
{"formula": "CuNiMnS4", "space_group": "Imma", "property": "a calculation that gave no result", "of": {"calculation": "magnetocrystalline anisotropy", "settings": {"functional": "r2SCAN", "self-consistent": false}}, "method": {"name": "magnetocrystalline anisotropy, for the crystal as relaxed in r²SCAN", "program": "dft"}, "notes": ["The remaining notes are on the crystal's structure and ground state.", "Without a U, r²SCAN can turn an insulating sulfide or selenide with moments into a metal, as r²SCAN did GaV₄S₈ in our tests, though most such metals had no gap in HSE06 either.", "r²SCAN can give a metal moments that are too large, or that the real one lacks, and can choose the wrong order."], "structure": {"cell": {"a": 6.83, "b": 6.876, "c": 9.62}, "sites": [["Cu", "4e", 0, 0.25, 0.6225], ["Ni", "4a", 0, 0, 0], ["Mn", "4c", 0.25, 0.25, 0.25], ["S", "8h", 0, 0.0171, 0.2404], ["S", "8i", 0.2295, 0.25, 0.0094]], "relaxed_in": "r²SCAN", "starting_structure": "a calculated one from the Alexandria database"}, "ground_state": {"method": "r²SCAN", "program": "dft", "energy_above_hull_meV_per_atom": 2, "magnetic_order": "ferrimagnetic"}, "notes_on_the_results": {"notes": ["The anisotropy is not settled, since the spins' response to spin–orbit coupling comes out unstable. An unstable response may be the method's fault, or the calculated collinear order may be no minimum."]}, "run_times": {"this_calculation": ["r²SCAN single point with force-theorem magnetic anisotropy, stopped by an error, 3 runs (14 atoms, 6×6×6 k-mesh, spin-polarised): 53 s to 2.5 min each on 16 vCPUs (AMD EPYC), summing to 4.5 min."]}}